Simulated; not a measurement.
{"formula": "Y2Ni4Ga3Al", "space_group": "P-4m2", "property": "plasma frequency and Fermi velocity", "method": {"name": "r²SCAN", "program": "The DFT code and BoltzTraP2 26.3.1", "known_error": "In our tests on 28 metals, its plasma frequencies missed the measured ones by 13% in the median and were mostly too high, most of all in the magnets Fe and FeSn, at 1.7 and 2.6 times the measured."}, "notes": ["BoltzTraP2 interpolated the bands from 1143 irreducible k-points. The sums over the Fermi surface are at 300 K, without spin–orbit coupling. The plasma frequency is Drude's, unscreened. All electrons are taken to have one mean free path λ, which isn't calculated. Correlations that make electrons heavier are left out.", "These are the figures of the magnetic order that is given, and can change much with that order."], "caution": "The crystal's structure or ground state is in some doubt; see the notes after the results.", "structure": {"cell": {"a": 4.011, "c": 9.963}, "sites": [["Y", "2g", 0, 0.5, 0.2473], ["Ni", "1a", 0, 0, 0], ["Ni", "1b", 0.5, 0.5, 0], ["Ni", "2g", 0, 0.5, 0.6355], ["Ga", "1c", 0.5, 0.5, 0.5], ["Ga", "2g", 0, 0.5, 0.8725], ["Al", "1d", 0, 0, 0.5]], "relaxed_in": "r²SCAN", "starting_structure": "a calculated one from the Alexandria database"}, "values": {"plasma_frequency_eV": 4.56, "rms_fermi_velocity_1e5_m_per_s": 4.14, "resistivity_times_mean_free_path_1e-16_ohm_m2": 11.0, "lowest_plasma_frequency_eV": 3.58, "highest_plasma_frequency_eV": 4.98, "resistivity_times_mean_free_path_along_best_axis_1e-16_ohm_m2": 9.19, "resistivity_times_mean_free_path_along_worst_axis_1e-16_ohm_m2": 18.5}, "ground_state": {"method": "r²SCAN", "program": "dft", "energy_above_hull_meV_per_atom": 37, "magnetic_order": "antiferromagnetic", "kind_of_order_is_decided_in_this_method": false}, "notes_on_the_results": {"notes": ["The plasma frequency is 4.98 eV in the ab plane and 3.58 along c, with a root mean square of 4.56. On their own k-mesh, these sums have 0.74 states per eV and atom at the Fermi level.", "The resistivity times λ is 9.19 × 10⁻¹⁶ Ω m² in the ab plane and 18.5 along c, with a harmonic mean of 11.0.", "The remaining notes are on the crystal's structure and ground state.", "The magnetic order is undecided, since the lowest states are too close to rank with confidence. DFT often gives a metal weak moments that the real one lacks, so this one's may not be real."]}, "run_times": {"this_property": ["r²SCAN single point with band energies, 13 runs (20 atoms, 288 k-points, spin-polarised): from 39 s (bands at 40 k-points) to 3.3 min (bands at 320 k-points) on 16 vCPUs (AMD EPYC), summing to 28 min.", "BoltzTraP2, band interpolation and Boltzmann transport, 5 runs (20 atoms, 40 bands): from 7 s (84 irreducible k-points) to 22 s (1,143 irreducible k-points) on 4 vCPUs (AMD EPYC), summing to 57 s.", "Together these used 7.7 vCPU-hours."]}}